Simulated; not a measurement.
{"formula": "La2Au3InGa4", "space_group": "P-4m2", "property": "orbital make-up of the electronic states", "method": {"name": "r²SCAN, with Löwdin's projections of the states", "program": "our DFT code", "known_error": "In our tests on 61 crystals, our DFT code and VASP agreed within 0.05 eV on a centre and 1 point on a share nine times in ten, but another choice of orbitals often changes a share by 10 to 60% of itself, and typically moves a centre by 0.1 eV, or by 0.3 for an early metal's d and 0.7 for a metal's p."}, "notes": ["Our DFT code projects the states on free atoms' orbitals, made orthogonal by Löwdin's method, and our own script averages over energy, so counts and shares are approximate.", "A shell's centre is the mean energy of the middle 80% of its filled states, over all its element's atoms, and its marks are the means around their 10% and 90% points. Its count includes its share of the bonds, so a formally empty shell has one too.", "Energies are from the Fermi level, and states are counted down to −12 eV, or −17 for La 5d, In 5s, In 5p, Ga 4s and Ga 4p. A shell may have gaps between its marks, so its centre is a mean and needn't be a level. Weight in a distant band can pull a mark far out, and the centre too.", "Densities of states are of both spins, and are converged to about 5%, except beside narrow peaks and in dips. Those at the Fermi level are averaged over about 0.1 eV, so beside a steep edge they take in its tail.", "The rest of the states lies in shells that aren't named, such as most elements' outer s, or in no orbital, as between the atoms. Most metals' empty p shells aren't projected on, so their neighbours' counts and shares take in part of that weight.", "The d shell of La is wide enough to take in part of the neighbours' states, so its weight in the filled states and at the Fermi level can be too high.", "The f shell of La is empty in the free atom, so its count is mixed in from other states, and its weight in the filled states and at the Fermi level depends much on the projection.", "These states are calculated without spin–orbit coupling, which would split Au 5d and In 5p."], "values": {"filled_shells": {"La 5d": {"electrons_per_atom": 2.1, "centre_eV": -2.37, "lower_mark_eV": -7.0, "upper_mark_eV": -0.3}, "La 4f": {"electrons_per_atom": 0.2, "centre_eV": -1.75, "lower_mark_eV": -5.5, "upper_mark_eV": -0.2}, "Au 5d": {"electrons_per_atom": 9.5, "centre_eV": -5.22, "lower_mark_eV": -6.3, "upper_mark_eV": -3.8}, "In 5s": {"electrons_per_atom": 1.0, "centre_eV": -6.29, "lower_mark_eV": -9.3, "upper_mark_eV": -2.2}, "In 5p": {"electrons_per_atom": 2.1, "centre_eV": -3.66, "lower_mark_eV": -8.0, "upper_mark_eV": -0.8}, "Ga 4s": {"electrons_per_atom": 1.2, "centre_eV": -6.58, "lower_mark_eV": -9.2, "upper_mark_eV": -2.0}, "Ga 4p": {"electrons_per_atom": 2.3, "centre_eV": -3.04, "lower_mark_eV": -7.0, "upper_mark_eV": -0.5}}, "states_at_the_fermi_level_per_eV_per_atom": 0.36, "mean_states_per_eV_per_atom_in_ranges_from_the_fermi_level": {"−1.5 to 0 eV": 0.5, "−0.3 to 0 eV": 0.4, "0 to 0.3 eV": 0.34, "0 to 1.5 eV": 0.32}, "shares_at_the_fermi_level_percent": {"La 5d": 35, "Ga 4p": 33, "Au 5d": 7, "La 4f": 5, "In 5p": 5, "Ga 4s": 4, "In 5s": 1, "the rest": 8}, "states_at_the_fermi_level_per_eV_per_atom_of_its_element": {"La 5d": 0.63, "La 4f": 0.098, "Au 5d": 0.087, "In 5s": 0.038, "In 5p": 0.18, "Ga 4s": 0.04, "Ga 4p": 0.3}}, "structure": {"cell": {"a": 4.42, "c": 10.909}, "sites": [["La", "2g", 0, 0.5, 0.2587], ["Au", "1a", 0, 0, 0], ["Au", "2g", 0, 0.5, 0.625], ["In", "1b", 0.5, 0.5, 0], ["Ga", "1c", 0.5, 0.5, 0.5], ["Ga", "1d", 0, 0, 0.5], ["Ga", "2g", 0, 0.5, 0.8548]], "relaxed_in": "r²SCAN", "starting_structure": "a calculated one from the Alexandria database"}, "ground_state": {"method": "r²SCAN", "program": "our DFT code", "energy_above_hull_meV_per_atom": 3, "magnetic_order": "none"}, "notes_on_the_results": {"notes": ["Within 1.5 eV of the Fermi level the density of states, per eV and atom and averaged over about 0.1 eV, is highest (0.67) at −0.90 eV. It stays above half of that from −2.43 to +0.47 eV, which reaches beyond those 1.5 eV. Within 1.5 eV of the Fermi level it is lowest (0.26) at +0.75 eV."]}, "run_times": {"this_property": ["Our DFT code, r²SCAN single point with density of states (10 atoms, 256 k-points, 1,350-point k-mesh for the density of states): 33 s on 16 vCPUs (AMD EPYC)."]}}